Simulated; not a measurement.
{"formula": "CaHfCl6", "space_group": "P-31c", "property": "electric field gradients and quadrupole couplings", "method": {"name": "r²SCAN+rVV10", "program": "dft", "known_error": "In our tests on 74 crystals, 83 quadrupole couplings of various elements lay typically 10% from the measured ones, and within 25% four times in five, though small ones can be far off."}, "notes": ["The gradients are for atoms at rest. Vzz is the tensor's principal value of largest size. A coupling is the size of eQVzz/h, for the isotope's tabulated quadrupole moment Q (Stone, IAEA, INDC(NDS)-0833, 2021).", "Spin–orbit coupling is left out, which can move the gradients at and beside Hf. In our tests it moved some heavy elements' by next to nothing, and Bi's in Bi₂Se₃ by over half.", "The remaining notes are on the crystal's structure and ground state.", "The gap of a halide in r²SCAN+rVV10 is typically 25 to 35% too narrow, by our tests."], "structure": {"cell": {"a": 6.687, "c": 11.598}, "sites": [["Ca", "2a", 0, 0, 0.25], ["Hf", "2c", "1/3", "2/3", 0.25], ["Cl", "12i", 0.0377, 0.3633, 0.1272]], "relaxed_in": "r²SCAN+rVV10", "starting_structure": "a guess, made by putting other elements into another crystal's structure, and relaxing or resizing it with learned potentials"}, "values": {"sites": {"Ca": {"Vzz_1e21_V_per_m2": 1.01, "asymmetry": 0.0, "isotope": "43Ca", "quadrupole_coupling_size_MHz": 0.994, "highest_NQR_line_MHz": 0.213}, "Hf": {"Vzz_1e21_V_per_m2": 0.027, "asymmetry": 0.0, "isotope": "177Hf", "quadrupole_coupling_size_MHz": 2.21, "highest_NQR_line_MHz": 0.474}, "Cl": {"Vzz_1e21_V_per_m2": 5.67, "asymmetry": 0.66, "Vzz_axis": "towards a neighbouring Hf", "isotope": "35Cl", "quadrupole_coupling_size_MHz": 11.2, "highest_NQR_line_MHz": 5.99}}}, "ground_state": {"method": "r²SCAN+rVV10", "program": "dft", "energy_above_hull_meV_per_atom": 0, "magnetic_order": "none"}, "notes_on_the_results": {"notes": ["By Löwdin's projections, Cl's p orbital along the axis of Vzz holds 1.74 electrons, and the two across it 1.84 each on average. These counts move charge from anions to cations, so they compare only between sites with like neighbours, and to about 0.03 electron. In our tests an imbalance of under 0.2 electron followed the gradient poorly."]}, "run_times": {"this_property": ["r²SCAN+rVV10 single point with electric field gradients (16 atoms, 144 k-points): 8 s on 16 vCPUs (AMD EPYC).", "r²SCAN+rVV10 single point (16 atoms, 144 k-points): 15 s on 16 vCPUs (Intel Xeon).", "Together these used 6.1 vCPU-minutes."]}}